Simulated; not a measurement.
{"formula": "C12H10Cl3N2Sb", "space_group": "P-1", "property": "point defect", "of": {"defect": "H vacancy", "site": ["H", "2i", 0.4922, 0.6796, 0.685]}, "method": {"name": "r²SCAN+rVV10 supercell at one k-point, searched from several starting structures in PBEsol, corrected for its size, and set against HSE06's band edges", "program": "VASP 6.6.1, with our DFT code for the band edges and the permittivity, and pydefect 0.10.1 for the correction"}, "notes": ["Only the nearest neighbours are listed, so longer bonds may be left out.", "The remaining notes are on the crystal's structure and ground state.", "The gap in r²SCAN+rVV10 is typically 20 to 30% too narrow, by our tests."], "caution": "Some of these results are doubtful; see the notes after them.", "values": {"stable_charges": null, "transition_levels": null, "formation_energy_with_fermi_level_at_valence_band_top_eV": null, "formation_energy_with_fermi_level_in_mid_gap_eV": null}, "structure": {"cell": {"a": 8.879, "b": 8.995, "c": 9.318, "alpha": 79.52, "beta": 68.19, "gamma": 75.48}, "sites": [["N", "2i", 0.0794, 0.1264, 0.2121], ["N", "2i", 0.2666, 0.2389, 0.7236], ["H", "2i", 0.0843, 0.6936, 0.8553], ["H", "2i", 0.074, 0.506, 0.1293], ["H", "2i", 0.1635, 0.4065, 0.5852], ["H", "2i", 0.2548, 0.9595, 0.2775], ["H", "2i", 0.3139, 0.6025, 0.5921], ["H", "2i", 0.3081, 0.5733, 0.1482], ["H", "2i", 0.3802, 0.085, 0.864], ["H", "2i", 0.4248, 0.1412, 0.2705], ["H", "2i", 0.455, 0.737, 0.1216], ["H", "2i", 0.4922, 0.6796, 0.685], ["C", "2i", 0.0294, 0.2763, 0.1711], ["C", "2i", 0.1178, 0.3857, 0.1628], ["C", "2i", 0.2202, 0.0814, 0.2444], ["C", "2i", 0.249, 0.3803, 0.6487], ["C", "2i", 0.2625, 0.3418, 0.201], ["C", "2i", 0.3138, 0.1843, 0.2408], ["C", "2i", 0.3335, 0.4884, 0.6528], ["C", "2i", 0.3495, 0.4591, 0.1993], ["C", "2i", 0.3719, 0.2004, 0.8034], ["C", "2i", 0.4434, 0.4504, 0.7358], ["C", "2i", 0.4627, 0.3007, 0.8114], ["C", "2i", 0.47, 0.434, 0.2608], ["Sb", "2i", 0.0799, 0.0542, 0.7772], ["Cl", "2i", 0.0406, 0.773, 0.4033], ["Cl", "2i", 0.2371, 0.8237, 0.9796], ["Cl", "2i", 0.3023, 0.9173, 0.5708]], "relaxed_in": "r²SCAN+rVV10", "starting_structure": "a measured one from the Crystallography Open Database"}, "ground_state": {"method": "r²SCAN+rVV10", "program": "our DFT code", "energy_above_hull_meV_per_atom": 225, "magnetic_order": "none"}, "notes_on_the_results": {"notes": ["Charges from +3 to −1 were calculated, in a supercell of 112 atoms whose images lie 10.2 Å apart. There, at one mean-value k-point, away from Γ, VASP relaxed twelve defect structures with PBEsol, and then, with r²SCAN+rVV10, the best at each charge that the defect held. A relaxation stops, often at its first step in the second functional, once it is predicted to gain under 4 meV more in the first or 8 meV in the second, and that gain is counted. One that runs out of steps may have up to 50 meV left. The size correction (after Kumagai and Oba) uses a static permittivity of 4.6 to 8.3 by axis. Of two sites it is on the one that is lowest at a charge of +1, by 0.58 eV in PBEsol. Its other charges were started only there, and on another site its levels may differ. Of the ten sites that H has, only three were calculated.", "The band edges are HSE06's, by our DFT code, 2.7 eV apart. Aligned by the mean electrostatic potential, HSE06's valence-band top lies 0.40 eV below r²SCAN+rVV10's, and its conduction-band bottom 0.35 eV above r²SCAN+rVV10's, whose gap is 1.93 eV with the supercell's settings. These values leave out spin–orbit coupling, which hardly changes the ground state's gap. Unless it is said below, a deep level stays put while those edges move, so its depth changes by that edge's shift.", "The defect's levels aren't settled, since at a charge of +3 the whole cell rearranged. Started from the same rearrangement, the perfect supercell gains nothing that matters in PBEsol, so the rearrangement is the defect's own, and reaches too far for this cell.", "The study goes on without counting those runs of the defect, so none of the numbers below is settled. That leaves no calculated state at a charge of +3, though one there may be stable. It may lie far lower, so any formation energy below may be far too high, and any charge beyond those that were calculated is a guess. As the Fermi level rises through the gap, the defect's charge goes from +2 to +1, then −1. (+2/+1) lies 0.10 eV above the valence-band top and 2.58 eV below the conduction-band bottom. (+1/−1) isn't settled: at a charge of 0, the search for a trapped electron found only one that has at most a quarter of its orbital on any one atom, and whose depth this method can't give. Whatever that state's energy, the charges +1 and −1 cross 2.23 eV above the valence-band top and 0.46 eV below the conduction-band bottom, so the donor level is at least that deep. The charge of −1 may not be stable at all, since the state at a charge of 0 may lie lower. But one of the defect's orbitals is on the border between those that move with their band edge and those that don't, which leaves its level (+2/+1) unsettled.", "At a charge of +1, one Cl atom nearby moves 1.3 Å towards the site, and then has 1 C at 1.74 Å. At a charge of +2, with one unpaired electron and 75% of the atoms' spin on one Sb, three Cl and one N, one Cl atom nearby moves 1.3 Å towards the site, and then has 1 C at 1.74 Å. At a charge of −1, one H atom nearby moves 1.4 Å, and then has 1 C at 1.10 Å.", "Formation energy, not settled: 1.58 eV with the Fermi level in mid-gap (0.13 eV at the valence-band top and 2.01 eV at the conduction-band bottom), with a chemical potential, counted from the element at 0 K, of −0.32 eV for H, in equilibrium with elemental C and solid CH₄ from the Materials Project. By these energies the crystal can't form from Cl₂, H₂ and N₂ at 1000 K and 1 bar (−1.20 eV for Cl, −0.71 eV for H and −1.03 eV for N), so, of the growths that its competing phases allow, the one that needs the least of those gases is taken, whether or not it is the best. These energies put the crystal 225 meV per atom above its competing phases of other formulas, so it is taken as level with them, which narrows the chemical potentials' range or fixes them.", "At a charge of +3 at least one starting structure didn't settle, or rearranged the whole cell, and is left out. It didn't settle on every site, so a lower one may have been missed. That near the valence-band top, and at so high a charge, (+2/+1) may not lie in the gap at all, given the error of the correction for the cell's size.", "These further numbers aren't settled. A state at a charge of 0 isn't counted, since a carrier might trap itself more deeply. A state at a charge of +3 isn't counted, since the whole cell rearranged. If they are counted, then by r²SCAN+rVV10's own states, at +3, +2, +1, 0 and −1, (+1/0) lies 0.73 eV below the conduction-band bottom, (0/−1) lies 0.18 eV below the conduction-band bottom and the uncounted state at a charge of +3 misses being stable by 0.17 eV. At a charge of 0 the search for a trapped electron found one that is bound by 0.78 eV, but only 12% of it lies on its leading atom. The distortion that traps the electron costs 0.31 eV, so that its light would peak at 1.59 eV."], "on_the_method": {"known_error": "This sort of defect wasn't checked systematically, but donors' levels deeper than 0.1 eV were 0.4 eV from measured ones on average, and anion vacancies' 0.6 eV; formation energies were 0.5 eV off for Schottky and Frenkel pairs, nearly all in halides, and a like calculation of neutral oxygen vacancies was 0.8 eV off."}}, "run_times": {"this_property": ["Our DFT code, r²SCAN single point, 2 runs (56 atoms): 11 s (18 k-points) and 27 s (80 k-points) on 16 vCPUs (AMD EPYC).", "Our DFT code, r²SCAN single point with band energies, 2 runs (56 atoms, 18 k-points): 16 s (bands at 30 k-points) and 40 s (bands at 69 k-points) on 16 vCPUs (AMD EPYC).", "Our DFT code, HSE06 single point with band energies (56 atoms, 18 k-points, bands at 2 k-points): 4.7 min on 32 vCPUs (Intel Xeon).", "Our DFT code, r²SCAN single point with band energies (56 atoms, 36 k-points, bands at 4 k-points): 12 s on 16 vCPUs (AMD EPYC).", "Our DFT code, r²SCAN DFPT Γ-point phonons, permittivity and Born charges with their ground state (56 atoms, 3×3×3 k-mesh, further k-points of its own for the field's response): 2.7 min on 16 vCPUs (AMD EPYC).", "pydefect, finite-size charge corrections, 25 runs: 2 to 8 s each on 4 vCPUs, summing to 88 s.", "Its runs, timed or not, include those on the perfect crystal, and any on an element, but not those behind its hull of competing phases."]}}